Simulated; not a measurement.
{"formula": "C6H4N2O10Zn", "space_group": "C2/c", "property": "Bader charges", "method": {"name": "r²SCAN+rVV10, with Bader's analysis of the density", "program": "our DFT code", "known_error": "In our tests on over 100 crystals, our DFT code's and VASP's mean charges of an element differed by 0.01 e in the median, and by about 0.3 e at most, in perchlorates, where our DFT code's match a calculation with all the electrons."}, "notes": ["Sites are numbered by element in the order of the structure's list, and are given only where an element's atoms differ by 0.05 e or more.", "A Bader charge is not an oxidation state: in a salt it's usually smaller, and in an alloy it also counts how the atoms share the space.", "Our own script averages the atoms' charges, and gives any maximum of the density on a bond between two like atoms of a non-metal or metalloid to those atoms.", "The remaining notes are on the crystal's structure and ground state.", "The gap in r²SCAN+rVV10 is typically 20 to 30% too narrow, by our tests."], "structure": {"cell": {"a": 16.36, "b": 6.374, "c": 9.704, "beta": 119.11}, "sites": [["Zn", "4e", 0, 0.0176, 0.25], ["C", "8f", 0.1544, 0.2342, 0.9745], ["C", "8f", 0.1839, 0.1421, 0.8592], ["C", "8f", 0.2243, 0.3265, 0.1143], ["O", "8f", 0.0459, 0.241, 0.4222], ["O", "8f", 0.0709, 0.2099, 0.9368], ["O", "8f", 0.1236, 0.0361, 0.7486], ["O", "8f", 0.1268, 0.4623, 0.2004], ["O", "8f", 0.2365, 0.1487, 0.626], ["N", "8f", 0.2032, 0.3851, 0.2356], ["H", "8f", -0.0012, 0.2729, 0.0417], ["H", "8f", 0.1052, 0.2146, 0.5164]], "relaxed_in": "r²SCAN+rVV10", "starting_structure": "a calculated one from the Materials Cloud three-dimensional crystals database, as copied in the data set Massive Atomic Diversity"}, "values": {"mean_charges_e": {"Zn": 1.43, "C": 0.75, "O": -0.91, "N": 0.32, "H": 0.64}, "charges_of_unlike_sites_e": {"C1": 0.98, "C2": 0.96, "C3": 0.32, "O1": -1.21, "O2": -1.18, "O3": -1.19, "O4": -0.47, "O5": -0.52}, "mean_basin_volumes_Å3": {"Zn": 9.0, "C": 7.0, "O": 14.9, "N": 6.6, "H": 1.8}}, "ground_state": {"method": "r²SCAN+rVV10", "program": "our DFT code", "energy_above_hull_meV_per_atom": 449, "magnetic_order": "none"}, "run_times": {"this_property": ["Our DFT code, r²SCAN+rVV10 single point with Bader charges (46 atoms, 100 k-points): 38 s on 16 vCPUs (Intel Xeon)."]}}